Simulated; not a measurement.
{"formula": "C6H6N2O", "space_group": "P2_1/c", "property": "spin–orbit splittings at the band edges", "method": {"name": "r²SCAN with spin–orbit coupling", "program": "dft", "known_error": "In our tests on 11 semiconductors with no atom heavier than tellurium, r²SCAN's split-off energies were typically 5% under the measured ones (in Carrier and Wei, arXiv:cond-mat/0403409), while its gaps are usually too narrow, and its spin splittings have had only one test against measurement (Sakano et al., arXiv:1205.3005)."}, "notes": ["The bands, and so the gap, were made self-consistent with spin–orbit coupling, with no atom moved.", "The crystal has an inversion, which with time reversal keeps every level twofold, so no band's spins are split.", "Coordinates of k are in the reciprocal axes of the conventional cell.", "The remaining notes are on the crystal's structure and ground state.", "In a crystal of molecules, the gap in r²SCAN+rVV10 was typically 35 to 45% narrower than by G₀W₀ in our tests."], "values": {"r²SCAN_gap_without_the_coupling_eV": 3.73, "r²SCAN_gap_with_the_coupling_eV": 3.73, "valence_top_at": "Γ", "conduction_bottom_at": "zone-boundary point k = (0.5, 0, 0)", "valence_spin_splitting_meV": 0, "valence_spin_splitting_coefficient_α_eV_Å": 0, "conduction_spin_splitting_meV": 0, "conduction_spin_splitting_coefficient_α_eV_Å": 0}, "structure": {"cell": {"a": 3.745, "b": 15.433, "c": 9.282, "beta": 97.02}, "sites": [["C", "4e", 0.0154, 0.008, 0.2802], ["C", "4e", 0.0376, 0.1608, 0.8077], ["C", "4e", 0.1541, 0.6419, 0.827], ["C", "4e", 0.1671, 0.0174, 0.8522], ["C", "4e", 0.1729, 0.5559, 0.8715], ["C", "4e", 0.3331, 0.7082, 0.9285], ["H", "4e", 0.0294, 0.0757, 0.3115], ["H", "4e", 0.0744, 0.2271, 0.8457], ["H", "4e", 0.295, 0.5307, 0.4266], ["H", "4e", 0.3102, 0.5416, 0.9781], ["H", "4e", 0.3906, 0.7061, 0.2637], ["H", "4e", 0.4606, 0.1698, 0.059], ["O", "4e", 0.4064, 0.6899, 0.059], ["N", "4e", 0.1981, 0.1001, 0.8955], ["N", "4e", 0.4086, 0.7149, 0.3728]], "relaxed_in": "r²SCAN+rVV10", "starting_structure": "a measured one from the Crystallography Open Database"}, "ground_state": {"method": "r²SCAN+rVV10", "program": "dft", "energy_above_hull_meV_per_atom": 178, "magnetic_order": "none"}, "notes_on_the_results": {"notes": ["Without the coupling, neither edge is a threefold level that lies clear of the other bands, so no split-off energy is given."]}, "run_times": {"this_property": ["r²SCAN single point, 2 runs (60 atoms): 10 s (20 k-points) and 24 s (72 k-points) on 16 vCPUs (Intel Xeon).", "r²SCAN single point with band energies, 3 runs (60 atoms, 20 k-points): from 16 s (bands at 30 k-points) to 61 s (bands at 67 k-points) on 16 vCPUs (Intel Xeon), summing to 95 s.", "r²SCAN+SOC single point with band energies (60 atoms, 20 k-points, with a search for the band edges over many further k-points): 42 s on 16 vCPUs (Intel Xeon).", "Together these used 46 vCPU-minutes."]}}